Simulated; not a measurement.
{"formula": "Na3CrTi2S6", "space_group": "C2/m", "property": "magnetic ground state among collinear orders", "method": {"name": "r²SCAN", "program": "dft", "known_error": "On metals of V to Ni other than oxides and halides in our tests, it told rightly whether a magnet has a net moment or is an antiferromagnet in 82 of 96, made strong magnets' net moments 14% too large on average, and gave moments to 13 of 22 that have no magnetic order. Its competing phases and elements may have used any of our builds. Put on one zero, their energies agreed within 0.13 meV per atom in nine of ten, but about one magnetic run in fifty ended in another state."}, "notes": ["The moments are spins alone, and a site's is that within a sphere whose radius is about 0.4 of its atom's shortest bond.", "Without a U, r²SCAN can turn an insulating sulfide or selenide with moments into a metal, as r²SCAN did GaV₄S₈ in our tests, though most such metals had no gap in HSE06 either.", "r²SCAN can give a metal moments that are too large, or that the real one lacks, and can choose the wrong order."], "caution": "Some of these results are doubtful; see the notes after them.", "values": {"magnetic_order": "ferrimagnetic", "kind_of_order_is_decided_in_this_method": false, "net_moment_μB_per_formula_unit": 1.0, "magnetisation_T": 0.054, "site_moments_μB": {"Cr": 2.64, "Ti": -0.72}, "spin_polarisation_at_fermi_level_percent": -100, "whole_band_gap_of_the_insulating_spin_eV": 1.93, "list_of_orders": [{"order": "the ground state's order (spins opposed in none of the Ti–Ti pairs at 3.48 Å, all of the Cr–Ti pairs at 3.57 Å, none of the Ti–Ti pairs at 3.67 Å and all of the Cr–Ti pairs at 6.84 Å)", "energy_meV_per_magnetic_atom": -15.6}, {"order": "spins opposed in none of the Ti–Ti pairs at 3.48 Å, all of the Cr–Ti pairs at 3.57 Å, none of the Ti–Ti pairs at 3.67 Å and none of the Cr–Ti pairs at 6.84 Å", "energy_meV_per_magnetic_atom": -15.5}, {"order": "spins opposed in none of the Ti–Ti pairs at 3.48 Å, none of the Cr–Ti pairs at 3.57 Å, none of the Ti–Ti pairs at 3.67 Å and all of the Cr–Ti pairs at 6.84 Å", "energy_meV_per_magnetic_atom": -0.2}, {"order": "parallel spins", "energy_meV_per_magnetic_atom": 0}, {"order": "spins opposed in all of the Ti–Ti pairs at 3.48 Å, half of the Cr–Ti pairs at 3.57 Å, half of the Ti–Ti pairs at 3.67 Å and half of the Cr–Ti pairs at 6.84 Å", "energy_meV_per_magnetic_atom": 16.3}]}, "structure": {"cell": {"a": 6.178, "b": 10.704, "c": 6.888, "beta": 107.28}, "sites": [["Na", "2a", 0, 0, 0], ["Na", "4g", 0, 0.3296, 0], ["Cr", "2d", 0, 0.5, 0.5], ["Ti", "4h", 0, 0.1595, 0.5], ["S", "4i", 0.2478, 0, 0.7135], ["S", "8j", 0.2319, 0.337, 0.7072]], "relaxed_in": "r²SCAN", "starting_structure": "a calculated one from the Alexandria database"}, "ground_state": {"method": "r²SCAN", "program": "dft", "energy_above_hull_meV_per_atom": 15}, "notes_on_the_results": {"notes": ["By their coarse meshes of k-points, the list's energies can be several meV off.", "The polarisation is averaged over about 0.1 eV, and is negative since it favours the minority spin.", "The magnetic order is undecided, since the lowest states are too close to rank with confidence. One of them has opposed spins and no net moment, and the values are for another. Spins are parallel out to 3.42 Å, and opposed in all of the Cr–Ti pairs at 3.53 Å and in all at 3.64 Å.", "This is the lowest state found from 13 collinear starts. The list's distances and energies, per Cr or Ti atom, are from rougher runs with fewer k-points, on the structure relaxed from parallel spins. With the two compared states relaxed and with the full k-points, this state lies 22 meV per Cr or Ti atom below parallel spins. The list leaves out further states, from +13.8 up.", "It is a half-metal, with its gap in the majority spin."]}}